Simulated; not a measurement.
{"formula": "SrHg2CdF8", "space_group": "I-4m2", "property": "refractive index and optical absorption", "method": {"name": "r²SCAN by independent particles, moved to HSE06's gap, without excitons, local fields, phonons or spin–orbit coupling", "program": "dft", "known_error": "In our tests on 54 crystals with direct gaps over 1.2 eV, it missed the refractive index measured below the gap by 3% on average, while Abbe numbers were about a quarter too high, and absorption near the edge was often only half the measured."}, "notes": ["If p, d or f levels of Hg form a band edge, spin–orbit coupling mixes them, which can brighten a weak or forbidden transition, though not one that parity forbids.", "The onsets rest on HSE06's gap, which is too narrow in such halides, and leave out excitons, which lower a real edge and so take back part of that error. In our tests on five, that gap lay from 1.5 eV under the measured edge of absorption to 0.3 above it.", "The remaining notes are on the crystal's structure and ground state.", "The gap of a halide in r²SCAN is typically 25 to 35% too narrow, by our tests.", "With spin–orbit coupling a gap in r²SCAN is usually too narrow, so it needn't be nearer the real one than the gap without."], "caution": "Some of these results are doubtful; see the notes after them.", "values": {"refractive_index_at_long_wavelengths": 1.64, "electronic_permittivity": 2.7, "refractive_index_at_589_nm": 1.67, "refractive_index_at_589_nm_by_polarisation": {"across c": 1.66, "along c": 1.67}, "birefringence_at_long_wavelengths": 0.001, "birefringence_at_589_nm": 0.001, "abbe_number": 44, "onset_of_direct_absorption_at_1_per_μm_eV": 4.9, "onset_above_band_gap_eV": 0.88, "onset_of_direct_absorption_at_10_per_μm_eV": 5.49, "direct_absorption_at_589_nm_per_μm": 0, "efficiency_of_an_ideal_solar_cell_0.5_μm_thick_by_direct_absorption_percent": 0.0}, "structure": {"cell": {"a": 5.567, "c": 11.148}, "sites": [["Sr", "2a", 0, 0, 0], ["Hg", "2b", 0, 0, 0.5], ["Hg", "2c", 0, 0.5, 0.25], ["Cd", "2d", 0, 0.5, 0.75], ["F", "16j", 0.2415, 0.25, 0.629]], "relaxed_in": "r²SCAN", "starting_structure": "a calculated one from the Alexandria database"}, "ground_state": {"method": "r²SCAN", "program": "dft", "energy_above_hull_meV_per_atom": 11, "magnetic_order": "none"}, "notes_on_the_results": {"notes": ["Every transition is moved up by 1.37 eV, which makes the least direct gap 4.02 eV, as in HSE06. That is also its band gap.", "The transition across r²SCAN's least direct gap, at Γ, is forbidden or nearly so: its Kane energy 2|p|²/m is under 0.01 eV. The first transition at that point whose mean Kane energy is 1 eV or more lies 1.12 eV higher.", "Direct absorption that is under 1 per μm, but can still matter in a thick piece, begins at the least direct gap of 4.02 eV.", "Up to 11 eV, the mean ε₂, smoothed by 0.1 eV, has peaks of 1.6 at 6.9 eV, 1.8 at 8.7 eV and 1.6 at 10.6 eV.", "Spin–orbit coupling, which is left out, narrows the least direct gap by 0.15 eV, and may move the onsets by as much."]}, "run_times": {"this_property": ["HSE06 single point with band energies (12 atoms, 75 k-points, bands at 5 k-points): 52 s on 16 vCPUs (Intel Xeon).", "r²SCAN single point with independent-particle optics (12 atoms, 5×5×5 k-mesh, 106 bands, k·p interpolation between the k-points): 65 s on 4 vCPUs (AMD EPYC).", "r²SCAN single point with independent-particle optics (12 atoms, 5×5×5 k-mesh, 1 k-point for the optics, 25 empty bands): 17 s on 4 vCPUs (AMD EPYC).", "Together these used 19 vCPU-minutes."]}}